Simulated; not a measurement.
{"formula": "BaPt2Al3", "space_group": "Cmcm", "property": "electric field gradients and quadrupole couplings", "method": {"name": "r²SCAN", "program": "dft", "known_error": "These runs use's own PAW data, which differ from the ground state's."}, "notes": ["The gradients are for atoms at rest. Vzz is the tensor's principal value of largest size. A coupling is the size of eQVzz/h, for the isotope's tabulated quadrupole moment Q (Stone, IAEA, INDC(NDS)-0833, 2021). A site's number counts its element's sites in the structure's order.", "Spin–orbit coupling is left out, which can move the gradients at and beside Pt. In our tests it moved some heavy elements' by next to nothing, and Bi's in Bi₂Se₃ by over half.", "We haven't compared a gradient at Pt with measurement, so the known error doesn't cover it."], "caution": "Some of these results are doubtful; see the notes after them.", "structure": {"cell": {"a": 10.9, "b": 8.025, "c": 5.502}, "sites": [["Ba", "4c", 0, 0.1451, 0.25], ["Pt", "8e", 0.3067, 0, 0], ["Al", "4c", 0, 0.5768, 0.25], ["Al", "8g", 0.2012, 0.7764, 0.25]], "relaxed_in": "r²SCAN", "starting_structure": "a calculated one from the Alexandria database"}, "values": {"sites": {"Ba": {"Vzz_1e21_V_per_m2": -11.5, "asymmetry": 0.5, "isotope": "137Ba", "quadrupole_coupling_size_MHz": 65.6, "highest_NQR_line_MHz": 34.1}, "Pt": {"Vzz_1e21_V_per_m2": -13.9, "asymmetry": 0.12, "Vzz_axis": "towards a neighbouring Pt"}, "Al1": {"Vzz_1e21_V_per_m2": -2.47, "asymmetry": 0.6, "isotope": "27Al", "quadrupole_coupling_size_MHz": 8.74, "highest_NQR_line_MHz": 2.47}, "Al2": {"Vzz_1e21_V_per_m2": -3.07, "asymmetry": 0.95, "isotope": "27Al", "quadrupole_coupling_size_MHz": 10.9, "highest_NQR_line_MHz": 2.9}}}, "ground_state": {"method": "r²SCAN", "program": "dft", "energy_above_hull_meV_per_atom": 0, "magnetic_order": "none"}, "notes_on_the_results": {"notes": ["Among the atoms of Pt, Vzz lies along 2 different directions.", "By Löwdin's projections in the DFT code, Pt's d orbitals hold 9.01 electrons, and dxy + dx²−y² − (dxz + dyz)/2 − dz² is +0.08, with z along the axis of Vzz. These counts move charge from anions to cations, so they compare only between sites with like neighbours, and to about 0.03 electron. A positive imbalance makes Vzz more positive, but uneven p orbitals, which aren't counted, often outweigh it.", "The gradient at Pt is what is left of large parts that cancel.", "At Ba, Al1 and Al2, a coarser mesh of k-points may change the gradient by up to a quarter, or by 0.04 × 10²¹ V/m² where it is small.", "Where the asymmetry is near 1, Vzz's sign and axis say little."]}, "run_times": {"this_property": ["r²SCAN single point with electric field gradients (12 atoms, 768 k-points): 34 s on 4 vCPUs (Intel Xeon).", "r²SCAN single point with electric field gradients on a coarser k-mesh as a check (12 atoms, 360 k-points): 30 s on 4 vCPUs (Intel Xeon).", "r²SCAN single point (12 atoms, 360 k-points): 32 s on 4 vCPUs (AMD EPYC).", "Together these used 6.4 vCPU-minutes."]}}